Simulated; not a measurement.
{"formula": "Na3InS3", "space_group": "C2/c", "property": "spin–orbit splittings at the band edges", "method": {"name": "r²SCAN with spin–orbit coupling", "program": "our DFT code", "known_error": "In our tests on 11 semiconductors with no atom heavier than tellurium, r²SCAN's split-off energies were typically 5% under the measured ones (in Carrier and Wei, arXiv:cond-mat/0403409), while its gaps are usually too narrow, and its spin splittings have had only one test against measurement (Sakano et al., arXiv:1205.3005)."}, "notes": ["The bands, and so the gap, were made self-consistent with spin–orbit coupling, with no atom moved.", "The crystal has an inversion, which with time reversal keeps every level twofold, so no band's spins are split.", "The remaining notes are on the crystal's structure and ground state.", "The gap in r²SCAN+rVV10 is typically 20 to 30% too narrow, by our tests."], "caution": "The crystal's structure or ground state is in some doubt; see the notes after the results.", "structure": {"cell": {"a": 15.806, "b": 13.432, "c": 7.34, "beta": 117.96}, "sites": [["Na", "4e", 0, 0.0635, 0.25], ["Na", "4e", 0, 0.7764, 0.25], ["Na", "8f", 0.0931, 0.4186, 0.046], ["Na", "8f", 0.2028, 0.0665, 0.0911], ["In", "8f", 0.1727, 0.2443, 0.598], ["S", "8f", 0.1061, 0.3895, 0.6836], ["S", "8f", 0.1166, 0.0889, 0.6751], ["S", "8f", 0.1468, 0.2352, 0.2333]], "relaxed_in": "r²SCAN+rVV10", "starting_structure": "a measured one from the Crystallography Open Database"}, "values": {"r²SCAN_gap_without_the_coupling_eV": 2.86, "r²SCAN_gap_with_the_coupling_eV": 2.85, "valence_top_at": "Γ", "conduction_bottom_at": "Γ", "valence_spin_splitting_meV": 0, "valence_spin_splitting_coefficient_α_eV_Å": 0, "conduction_spin_splitting_meV": 0, "conduction_spin_splitting_coefficient_α_eV_Å": 0}, "ground_state": {"method": "r²SCAN+rVV10", "program": "our DFT code", "energy_above_hull_meV_per_atom": 17, "magnetic_order": "none"}, "notes_on_the_results": {"notes": ["Without the coupling, neither edge is a threefold level that lies clear of the other bands, so no split-off energy is given.", "The remaining notes are on the crystal's structure and ground state.", "Only estimates put some other structures of this formula higher, so one may still be lower. They rest partly on a stored DFT result in ABINIT's r²SCAN, shifted by a fit to the scale of our DFT code's r²SCAN+rVV10, and partly on a structure that a learned potential relaxed, and DFT didn't."]}, "run_times": {"this_property": ["Our DFT code, r²SCAN single point (28 atoms, 18 k-points): 21 s on 4 vCPUs (AMD EPYC).", "Our DFT code, r²SCAN single point (28 atoms, 75 k-points): 13 s on 16 vCPUs (AMD EPYC).", "Our DFT code, r²SCAN single point with band energies, 2 runs (28 atoms, 18 k-points): 6 s (bands at 5 k-points) and 20 s (bands at 62 k-points) on 16 vCPUs (AMD EPYC).", "Our DFT code, r²SCAN+SOC single point with band energies (28 atoms, 18 k-points, with a search for the band edges over many further k-points): 33 s on 16 vCPUs (AMD EPYC).", "Together these used 21 vCPU-minutes."]}}